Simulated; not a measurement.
{"formula": "K2HfH6", "space_group": "P-62m", "property": "point defect", "of": {"defect": "Sc on Hf's site"}, "method": {"name": "HSE06 supercell at one k-point, with the atoms held where r²SCAN left them after a search in PBEsol, and corrected for its size", "program": "VASP 6.6.1, with our DFT code for the band gap and the permittivities, and pydefect 0.10.1 for the correction"}, "notes": ["Charges from +1 to −1 were calculated, in a supercell of 81 atoms whose images lie 9.8 Å apart. There, at one mean-value k-point, away from Γ, VASP relaxed ten defect structures with PBEsol, and then, with r²SCAN, the best at each charge that the defect held. A relaxation stops, often at its first step in the second functional, once it is predicted to gain under 4 meV more in the first or 8 meV in the second, and that gain is counted. One that runs out of steps may have up to 50 meV left. The size correction (after Kumagai and Oba) uses a static permittivity of 5.9 to 8.9 by axis.", "Where Sc has a partly filled d or f shell, its levels are less sure, since its structures and spins come from semilocal functionals, and a hybrid too can misplace such a shell.", "This Sc has no valence electron left to give once the defect's charge is −1, so at +1 the further holes are on the host's atoms. Only the nearest neighbours are listed, so longer bonds may be left out.", "The remaining notes are on the crystal's structure and ground state.", "The gap in r²SCAN is typically 20 to 30% too narrow, by our tests."], "caution": "Some of these results are doubtful; see the notes after them.", "structure": {"cell": {"a": 6.318, "c": 3.257}, "sites": [["K", "2c", "1/3", "2/3", 0], ["Hf", "1b", 0, 0, 0.5], ["H", "3f", 0.1972, 0, 0], ["H", "3g", 0.6916, 0, 0.5]], "relaxed_in": "r²SCAN", "starting_structure": "a guess, made by putting other elements into another crystal's structure, and relaxing or resizing it with learned potentials"}, "values": {"host_band_gap_eV": 4.88, "stable_charges": [1, -1], "transition_levels": [{"charges": "+1/-1", "above_valence_band_eV": 2.38, "below_conduction_band_eV": 2.5}]}, "ground_state": {"method": "r²SCAN", "program": "our DFT code", "energy_above_hull_meV_per_atom": 0, "magnetic_order": "none"}, "notes_on_the_results": {"notes": ["VASP then ran HSE06 on four of the defect's structures and on the perfect cell, with the atoms held. Those are the states that were stable in r²SCAN or might become so, with any other spin that lay lowest in PBEsol but that neither of the two could hold, and the hybrid hasn't tested any other charge. The valence-band top is the perfect cell's highest level, moved by r²SCAN's step from its k-point to the true top, and the gap of 4.9 eV is HSE06's by our DFT code. These values leave out spin–orbit coupling, which narrows the ground state's gap by 0.10 eV.", "As the Fermi level rises through the gap, the defect's charge goes from +1 to −1. (+1/−1) lies 2.38 eV above the valence-band top and 2.50 eV below the conduction-band bottom. It takes more than one electron at once (negative U), and there the charge 0 lies 0.54 eV higher.", "Counting from the valence-band top, the study from r²SCAN's energies, in the same gap, has (+1/−1) at 2.30 eV.", "At a charge of −1, it has 9 H at 2.04 to 2.14 Å, where Hf had 9 H at 1.95 to 2.05 Å. At a charge of +1, it has 7 H at 1.91 to 2.13 Å, where Hf had 9 H at 1.95 to 2.05 Å (of which 2 H are now 2.37 to 2.49 Å away), and lies 0.4 Å off the site, and one H atom has moved 2.8 Å off its site, and two H have formed a bond of 0.84 Å.", "At a charge of +1, HSE06 leaves a force of 0.8 eV/Å, net of any in the perfect cell, on an atom, so that state might gain up to some tenths of an eV by relaxing.", "HSE06 often makes so wide a gap too narrow, by a few tenths of an eV or, in the widest, by over 2 eV, so levels may lie further from one edge or both than is given, and one just inside the true gap may be missed."], "on_the_method": {"known_error": "Only two deep acceptors' levels were checked, which were 0.06 and 0.13 eV deeper than measured."}}, "run_times": {"this_property": ["Our DFT code, r²SCAN single point (9 atoms, 112 k-points): 7 s on 4 vCPUs (Intel Xeon).", "Our DFT code, HSE06 single point with band energies (9 atoms, 54 k-points, bands at 4 k-points): 17 s on 16 vCPUs (Intel Xeon).", "Our DFT code, r²SCAN single point with band energies (9 atoms, 225 k-points, bands at 4 k-points): 13 s on 4 vCPUs (Intel Xeon).", "Our DFT code, r²SCAN DFPT Γ-point phonons, permittivity and Born charges with their ground state (9 atoms, 112 k-points, further k-points of its own for the field's response): 12 s on 16 vCPUs (Intel Xeon).", "pydefect, finite-size charge corrections, 26 runs: 2 to 4 s each on 4 vCPUs, summing to 64 s.", "Its runs, timed or not, include those on the perfect crystal, and the semilocal search for the defect's structures."]}}